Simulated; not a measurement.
{"material": "amorphous In₁₇Sb₉S₇₄", "family": "infrared chalcogenide glasses", "design": {"base": "S", "second": "In", "second_percent": 17, "third": "Sb", "third_percent": 9, "fourth": null, "fourth_percent": 0}, "nominal_atomic_percent": {"In": 17.0, "S": 74.0, "Sb": 9.0}, "method": "One cell of this glass. A learned potential (a NEP) made a melt of about 100 atoms at 1400 K. The DFT code then cooled it on r²SCAN+rVV10's own forces, from 1200 to 300 K at 14 K/ps under 0.3 GPa, at Γ, with large-core PAW datasets, a cutoff of 300 eV, a smearing of 0.15 eV, steps of 7 fs and a loose convergence of the electrons. It then relaxed the atoms and the volume at 0 K, with its usual datasets. One cell's values scatter about the glass's. The load was chosen to bring six trial glasses near their measured densities when a learned potential cooled them. So fast a quench leaves more disorder than a real glass has, and the composition may really crystallise or unmix. The DFT code calculated the cells in r²SCAN+rVV10 at Γ, without spin. A cell counts as relaxed if no force is over 0.15 eV/Å. A learned potential proposes how the ions follow a strain or a field, and directions in which it slides are pinned. That can leave one cell's modulus a fifth too high. The moduli are Voigt's averages, an upper bound. Neighbours are counted within 0.4 Å of the sum of their covalent radii but not across four-membered rings, and their means are over the atoms. The mean bond length averages each kind of bond's median. The formation energy is from the elements' crystals, in the same build and at the same cutoff but on their own k-meshes, with no correction. The electrons' responses are plain r²SCAN's. ε∞ and the Born charges are by perturbation theory, on a shifted 2×2×2 mesh. The spectrum is the DFT code's, of independent electrons on a 2×2×2 mesh, with the empty bands raised by HSE06's shift. Tauc's line is fitted where α is 100,000 to 400,000 per cm. The index is at 1550 nm, from that spectrum alone. The index leaves out the defects' absorption, below the Tauc gap or under 0.25 eV in r²SCAN. From that cut up to the foot of the range of Tauc's fit, or to 0.2 eV above the cut if that is higher, ε₂ is capped by a curve of Tauc's form, (1 − cut/E)², which is scaled to meet the spectrum there, so that ε₂ falls to zero with no step. That shape is a choice. The cut, and the share of ε₂ that the cap keeps, are the whole glass's. A nearly gapless cell's index can be a fifth from the others'.", "check_against_measurements": "None of these values has been checked against measurements.", "atoms_in_the_cell": {"In": 17, "S": 74, "Sb": 9}, "density_g_per_cm3": 3.427, "youngs_modulus_gpa": null, "mean_coordination": 2.78, "mean_bond_length_angstrom": 2.394, "formation_energy_ev_per_atom": -0.274, "static_dielectric_constant": 13.693, "refractive_index": 2.4, "tauc_gap_ev": 2.014, "bulk_modulus_gpa": null, "shear_modulus_gpa": null, "electronic_dielectric_constant": 6.157, "hse06_gap_between_levels_at_gamma_ev": 2.182, "failures": [], "structure_relaxed_by_dft": {"cubic_cell_side_angstrom": 13.796, "positions_angstrom": {"In": [[12.401, 10.812, 12.673], [2.191, 11.159, 0.579], [12.67, 13.464, 6.715], [2.561, 13.515, 9.582], [3.454, 9.794, 10.698], [11.399, 8.725, 9.927], [10.057, 5.591, 8.407], [12.399, 4.867, 11.273], [12.476, 5.681, 4.709], [10.037, 12.05, 9.243], [10.298, 1.762, 10.701], [1.079, 7.174, 7.402], [0.627, 7.994, 12.487], [10.125, 2.548, 6.606], [6.411, 7.069, 1.43], [13.769, 8.666, 2.495], [0.042, 2.177, 8.811]], "S": [[10.358, 5.082, 6.004], [12.425, 0.528, 10.199], [4.121, 5.652, 12.246], [12.419, 7.778, 7.673], [1.689, 1.809, 10.912], [8.998, 13.516, 10.931], [4.163, 2.582, 8.38], [10.083, 12.198, 1.5], [1.339, 0.492, 1.94], [8.324, 11.758, 0.496], [13.653, 9.496, 10.699], [1.272, 10.494, 7.221], [0.977, 5.323, 5.742], [9.757, 13.608, 7.071], [7.847, 6.622, 8.819], [4.602, 11.625, 0.888], [13.383, 4.592, 9.048], [5.893, 3.57, 8.527], [6.716, 6.697, 7.116], [1.216, 6.522, 2.212], [1.071, 1.354, 3.795], [5.132, 13.109, 3.919], [9.38, 9.72, 8.439], [2.628, 11.051, 8.662], [12.579, 2.132, 6.567], [4.334, 8.263, 2.21], [3.798, 2.575, 0.469], [12.293, 12.543, 4.445], [11.936, 8.053, 4.07], [6.474, 0.152, 9.22], [6.508, 4.629, 1.07], [11.196, 3.137, 12.558], [3.403, 13.314, 5.017], [12.149, 4.081, 2.82], [3.779, 12.409, 11.45], [12.338, 11.564, 8.315], [11.893, 0.434, 3.352], [9.108, 2.137, 0.979], [9.93, 5.865, 1.025], [1.111, 10.78, 2.704], [5.757, 5.777, 10.974], [4.747, 0.43, 8.203], [6.396, 3.876, 10.524], [4.84, 13.379, 1.904], [10.221, 10.321, 11.489], [12.606, 8.651, 0.24], [6.62, 10.443, 3.361], [10.611, 6.498, 10.757], [6.316, 0.822, 12.885], [3.764, 4.447, 3.148], [5.78, 9.627, 9.817], [9.728, 9.628, 6.419], [0.75, 5.504, 12.466], [0.773, 12.309, 12.446], [6.67, 8.728, 6.743], [7.951, 7.371, 3.427], [7.654, 2.156, 5.723], [7.069, 8.378, 13.253], [9.412, 3.197, 8.928], [4.656, 1.968, 12.513], [1.786, 2.051, 0.654], [7.421, 1.709, 2.084], [5.167, 9.578, 7.794], [2.921, 1.499, 4.632], [10.261, 1.452, 4.08], [5.309, 9.082, 3.902], [2.466, 7.329, 9.468], [5.218, 3.872, 4.491], [11.9, 5.337, 1.222], [2.826, 9.033, 12.996], [1.34, 0.436, 7.572], [8.508, 9.24, 2.982], [2.102, 9.018, 6.044], [11.606, 12.754, 0.241]], "Sb": [[2.398, 5.131, 10.545], [6.237, 12.609, 11.389], [9.066, 9.413, 0.278], [8.632, 4.197, 13.436], [13.712, 0.876, 12.396], [2.783, 6.533, 4.02], [8.462, 13.764, 4.961], [12.191, 9.786, 6.221], [7.494, 3.782, 3.439]]}}, "notes_on_the_results": {"why_null": "Values of youngs_modulus_gpa, bulk_modulus_gpa and shear_modulus_gpa that aren't known to be sound are left out."}, "run_times": ["melt and quench on a learned NEP in LAMMPS, and an anneal on PET-MAD-S 1.6, of which only 4 hot melts are used here, 6 runs (100 atoms): 1,574 to 1,807 s each on 4 vCPUs (AMD EPYC).", "r²SCAN+rVV10 dynamics in the DFT code, for one of a quench's four stages, 16 runs (100 atoms): 273 to 423 s each on one H100.", "r²SCAN+rVV10 relaxation, 4 runs (100 atoms): 67 to 193 s each on 8 vCPUs (AMD EPYC, Intel Xeon).", "r²SCAN optical spectrum and HSE06 levels in the DFT code, 4 runs (100 atoms): 75 to 227 s each on 16 vCPUs (AMD EPYC, Intel Xeon).", "r²SCAN+rVV10 elastic constants in the DFT code, with the ions' moves proposed by the learned potential PET-MAD-S 1.6, 4 runs (100 atoms): 199 to 460 s each on 16 vCPUs (AMD EPYC, Intel Xeon).", "r²SCAN response to a field in the DFT code, 4 runs (100 atoms): 16 to 20 s each on one H100.", "r²SCAN+rVV10 force constants in the DFT code, along moves proposed by the learned potential PET-MAD-S 1.6, 4 runs (100 atoms): 138 to 312 s each on 16 vCPUs (AMD EPYC, Intel Xeon)."]}